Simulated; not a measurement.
{"formula": "CaRh3B2", "space_group": "P6/mmm", "property": "surface energy and work function", "of": {"face": "(1 0 -1 0)", "termination": "half a plane of CaRh, with B at 1.61 Å beneath it as cut"}, "method": {"name": "r²SCAN on a slab", "program": "dft", "known_error": "In our r²SCAN tests, work functions were 0.2 eV too low on average and up to 0.7 (37 faces of 16 crystals), and five elements' mean surface energies within 21% of measurement; compounds' are untested."}, "notes": ["The surface stress is rough: in our test on one face of a metal, it went from 0.8 to 1.9 N/m with the mesh and the thickness.", "The cut leaves half of one plane on each side, and a face that ends in a whole plane can have very different values.", "The slab is bare and stoichiometric. A learned potential (PET-OMat) chose its cut and starting positions, from which r²SCAN relaxed it. A reconstruction may have been missed, and no other thickness was tried."], "values": {"surface_energy_J_per_m2": 2.06, "work_function_eV": 2.86, "tensile_surface_stress_averaged_over_directions_N_per_m": 2.2, "outer_atoms_move_out_from_slab_middle_A": {"Rh": -0.15, "Ca": -0.33}}, "structure": {"cell": {"a": 5.56, "c": 2.914}, "sites": [["Ca", "1a", 0, 0, 0], ["Rh", "3g", 0.5, 0, 0.5], ["B", "2c", "1/3", "2/3", 0]], "relaxed_in": "r²SCAN", "starting_structure": "a measured one from the Crystallography Open Database", "slab": {"atoms": 36, "thickness_A": 14.4, "surface_cell": {"a": 5.56, "b": 5.83, "gamma": 90.0}}}, "ground_state": {"method": "r²SCAN", "program": "dft", "energy_above_hull_meV_per_atom": 0, "magnetic_order": "none"}, "notes_on_the_results": {"notes": ["The cut breaks 37.0 Ca–Rh (3.14 Å), 18.5 Ca–B (3.21 Å), 18.5 Rh–Rh (2.78 to 2.91 Å), 12.3 Rh–B (2.17 Å) and 6.2 Ca–Ca (2.91 Å) bonds per nm², for the two new faces together.", "Another cut of this face gives 2.09 J/m², as the mean of its two sides."]}, "run_times": {"this_property": ["The learned potential PET-OMat, first guess at the structure, which DFT may not use (6 atoms): 8 s on 4 vCPUs (AMD EPYC).", "The learned potential PET-OMat, screening and relaxations of candidate slabs, 4 runs (at most 112 atoms): from 31 s (1 face) to 3.2 min (10 faces) on 16 vCPUs (AMD EPYC), summing to 5.1 min.", "r²SCAN relaxation in a fixed cell, 7 runs (cell with vacuum): from 17 s (18 atoms, 91 k-points, 5 steps) to 72 s (30 atoms, 52 k-points, 5 steps) on 16 vCPUs, summing to 4.5 min.", "r²SCAN single point, 9 runs: from 10 s (12 atoms, 1,380 k-points) to 3.5 min (60 atoms, 60 k-points, cell with vacuum) on 16 vCPUs, summing to 8.6 min.", "r²SCAN single point, 3 runs (6 atoms): from 12 s (2,300 k-points) to 39 s (2,660 k-points) on 4 vCPUs (Intel Xeon), summing to 77 s.", "Together these used 5.0 vCPU-hours.", "These runs were for 7 cuts of its faces together."]}}